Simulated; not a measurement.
{"formula": "NbIrIn", "space_group": "P-62m", "property": "electric field gradients and quadrupole couplings", "method": {"name": "r²SCAN", "program": "dft", "known_error": "These runs use's own PAW data, which differ from the ground state's."}, "notes": ["The gradients are for atoms at rest. Vzz is the tensor's principal value of largest size. A coupling is the size of eQVzz/h, for the isotope's tabulated quadrupole moment Q (Stone, IAEA, INDC(NDS)-0833, 2021). A site's number counts its element's sites in the structure's order.", "Spin–orbit coupling is left out, which can move the gradients at and beside Ir and In. In our tests it moved some heavy elements' by next to nothing, and Bi's in Bi₂Se₃ by over half."], "caution": "Some of these results are doubtful; see the notes after them.", "structure": {"cell": {"a": 7.747, "c": 2.981}, "sites": [["Nb", "3f", 0.3704, 0, 0], ["Ir", "1a", 0, 0, 0], ["Ir", "2d", "1/3", "2/3", 0.5], ["In", "3g", 0.7054, 0, 0.5]], "relaxed_in": "r²SCAN", "starting_structure": "a calculated one from the Open Quantum Materials Database"}, "values": {"sites": {"Nb": {"Vzz_1e21_V_per_m2": 7.57, "asymmetry": 0.84, "isotope": "93Nb", "quadrupole_coupling_size_MHz": 58.5, "highest_NQR_line_MHz": 9.17}, "Ir1": {"Vzz_1e21_V_per_m2": 11.0, "asymmetry": 0.0, "Vzz_axis": "along c (towards a neighbouring Ir)", "isotope": "191Ir", "quadrupole_coupling_size_MHz": 216, "highest_NQR_line_MHz": 108}, "Ir2": {"Vzz_1e21_V_per_m2": 10.4, "asymmetry": 0.0, "Vzz_axis": "along c (towards a neighbouring Ir)", "isotope": "191Ir", "quadrupole_coupling_size_MHz": 205, "highest_NQR_line_MHz": 103}, "In": {"Vzz_1e21_V_per_m2": 11.6, "asymmetry": 0.03, "isotope": "115In", "quadrupole_coupling_size_MHz": 216, "highest_NQR_line_MHz": 36.1}}}, "ground_state": {"method": "r²SCAN", "program": "dft", "energy_above_hull_meV_per_atom": 61, "magnetic_order": "none"}, "notes_on_the_results": {"notes": ["By Löwdin's projections in the DFT code, Ir1's d orbitals hold 8.07 electrons, and dxy + dx²−y² − (dxz + dyz)/2 − dz² is −0.07, with z along the axis of Vzz; Ir2's d orbitals hold 7.95 electrons, and dxy + dx²−y² − (dxz + dyz)/2 − dz² is +0.06, with z along the axis of Vzz. These counts move charge from anions to cations, so they compare only between sites with like neighbours, and to about 0.03 electron. A positive imbalance makes Vzz more positive, but uneven p orbitals, which aren't counted, often outweigh it.", "The gradient at Ir1 and Ir2 is less sure than the known error says.", "At Nb and In, a coarser mesh of k-points may change the gradient by up to a quarter, or by 0.04 × 10²¹ V/m² where it is small.", "Where the asymmetry is near 1, Vzz's sign and axis say little."]}, "run_times": {"this_property": ["r²SCAN single point with electric field gradients (9 atoms, 3,267 k-points): 2.3 min on 4 vCPUs (Intel Xeon).", "r²SCAN single point with electric field gradients on a coarser k-mesh as a check (9 atoms, 1,701 k-points): 96 s on 4 vCPUs (Intel Xeon).", "r²SCAN single point (9 atoms, 833 k-points): 62 s on 4 vCPUs (Intel Xeon).", "Together these used 20 vCPU-minutes."]}}